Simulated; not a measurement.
{"formula": "LaAu", "space_group": "Pnma", "property": "shifts of the vibrations at Γ with pressure", "method": {"name": "harmonic modes at Γ, from force constants by perturbation theory in r²SCAN, in cells with 2% less and more volume, with the shape and atoms relaxed", "program": "The DFT code, with our own scripts for the modes and their slopes", "known_error": "In our only test on a metal, Sb, the slope was nearly twice the measured one, while in 14 insulators without moments, half of 62 measured slopes, all under 10 cm⁻¹ per GPa, were met within 0.4."}, "notes": ["A Grüneisen parameter is −d ln ν/d ln V, and a slope is that times the frequency over the bulk modulus, both at zero pressure and 0 K.", "Under 50 cm⁻¹ neither a Grüneisen parameter nor a slope counts as a value, since a small error in the forces can change them much.", "In our tests, two codes' Grüneisen parameters differed by up to 0.15 for lines above 170 cm⁻¹, and mostly by up to 0.4 for those from 90 to 150, and none under 90 was compared. For a line near 90 cm⁻¹ that pressure softens fast, they were −5.9 and −4.4.", "In our tests on 20 non-magnetic metals in r²SCAN, 1.5 times the k-points along each axis changed the highest line's Grüneisen parameter by 3% or less in 18, and by 10 and 14% in the other two.", "The k-points can move a metal's low modes far: in our tests a denser mesh raised one by half in one metal, and made a large imaginary one real in another.", "The values leave out spin–orbit coupling."], "caution": "Some of these results are doubtful; see the notes after them.", "structure": {"cell": {"a": 7.647, "b": 4.874, "c": 5.928}, "sites": [["La", "4c", 0.1873, 0.25, 0.1455], ["Au", "4c", 0.0406, 0.25, 0.6504]], "relaxed_in": "r²SCAN", "starting_structure": "a calculated one from the Materials Project"}, "values": {"highest_mode_slope_cm-1_per_GPa": 3.6, "highest_mode_gruneisen_parameter": 2.1, "least_gruneisen_parameter_of_modes_from_50_cm-1": 1.0, "modes": [{"frequency_cm-1": 43, "symmetry": "B3u", "allowed_in": "infrared", "gruneisen_parameter": null, "slope_cm-1_per_GPa": null, "kinetic_energy_and_motion": "Au 83%, La 17%"}, {"frequency_cm-1": 43, "symmetry": "Ag", "allowed_in": "Raman", "gruneisen_parameter": null, "slope_cm-1_per_GPa": null, "kinetic_energy_and_motion": "La 59%, Au 41%"}, {"frequency_cm-1": 61, "symmetry": "Ag", "allowed_in": "Raman", "gruneisen_parameter": 2.6, "slope_cm-1_per_GPa": 2.2, "kinetic_energy_and_motion": "Au 94%"}, {"frequency_cm-1": 61, "symmetry": "Au", "allowed_in": "neither Raman nor infrared", "gruneisen_parameter": 2.6, "slope_cm-1_per_GPa": 2.2, "kinetic_energy_and_motion": "Au 100%"}, {"frequency_cm-1": 63, "symmetry": "B2g", "allowed_in": "Raman", "gruneisen_parameter": 1.0, "slope_cm-1_per_GPa": 0.9, "kinetic_energy_and_motion": "Au 87%"}, {"frequency_cm-1": 68, "symmetry": "B1g", "allowed_in": "Raman", "gruneisen_parameter": 1.0, "slope_cm-1_per_GPa": 0.9, "kinetic_energy_and_motion": "Au 76%, La 24%"}, {"frequency_cm-1": 70, "symmetry": "B2g", "allowed_in": "Raman", "gruneisen_parameter": 1.9, "slope_cm-1_per_GPa": 1.9, "kinetic_energy_and_motion": "Au 97%"}, {"frequency_cm-1": 71, "symmetry": "B1u", "allowed_in": "infrared", "gruneisen_parameter": 1.4, "slope_cm-1_per_GPa": 1.4, "kinetic_energy_and_motion": "Au 95%"}, {"frequency_cm-1": 79, "symmetry": "B3g", "allowed_in": "Raman", "gruneisen_parameter": 2.4, "slope_cm-1_per_GPa": 2.7, "kinetic_energy_and_motion": "La 70%, Au 30%"}, {"frequency_cm-1": 82, "symmetry": "Ag", "allowed_in": "Raman", "gruneisen_parameter": 2.2, "slope_cm-1_per_GPa": 2.5, "kinetic_energy_and_motion": "La 86%"}, {"frequency_cm-1": 86, "symmetry": "Ag", "allowed_in": "Raman", "gruneisen_parameter": 2.4, "slope_cm-1_per_GPa": 2.9, "kinetic_energy_and_motion": "Au 51%, La 49%"}, {"frequency_cm-1": 86, "symmetry": "B3g", "allowed_in": "Raman", "gruneisen_parameter": 2.0, "slope_cm-1_per_GPa": 2.5, "kinetic_energy_and_motion": "Au 70%, La 30%"}, {"frequency_cm-1": 90, "symmetry": "B1u", "allowed_in": "infrared", "gruneisen_parameter": 1.9, "slope_cm-1_per_GPa": 2.3, "kinetic_energy_and_motion": "La 64%, Au 36%"}, {"frequency_cm-1": 93, "symmetry": "B2u", "allowed_in": "infrared", "gruneisen_parameter": 2.7, "slope_cm-1_per_GPa": 3.6, "kinetic_energy_and_motion": "La 59%, Au 41%"}, {"frequency_cm-1": 95, "symmetry": "B3u", "allowed_in": "infrared", "gruneisen_parameter": 2.2, "slope_cm-1_per_GPa": 3.0, "kinetic_energy_and_motion": "La 57%, Au 43%"}, {"frequency_cm-1": 100, "symmetry": "Au", "allowed_in": "neither Raman nor infrared", "gruneisen_parameter": 1.0, "slope_cm-1_per_GPa": 1.4, "kinetic_energy_and_motion": "La 100%"}, {"frequency_cm-1": 107, "symmetry": "B1u", "allowed_in": "infrared", "gruneisen_parameter": 2.1, "slope_cm-1_per_GPa": 3.3, "kinetic_energy_and_motion": "La 90%"}, {"frequency_cm-1": 108, "symmetry": "B2g", "allowed_in": "Raman", "gruneisen_parameter": 1.6, "slope_cm-1_per_GPa": 2.5, "kinetic_energy_and_motion": "La 97%"}, {"frequency_cm-1": 115, "symmetry": "B1g", "allowed_in": "Raman", "gruneisen_parameter": 2.2, "slope_cm-1_per_GPa": 3.6, "kinetic_energy_and_motion": "La 76%, Au 24%"}, {"frequency_cm-1": 117, "symmetry": "B3u", "allowed_in": "infrared", "gruneisen_parameter": 1.9, "slope_cm-1_per_GPa": 3.1, "kinetic_energy_and_motion": "La 85%, Au 15%"}, {"frequency_cm-1": 121, "symmetry": "B2g", "allowed_in": "Raman", "gruneisen_parameter": 2.1, "slope_cm-1_per_GPa": 3.6, "kinetic_energy_and_motion": "La 88%"}], "bulk_modulus_GPa": 71, "percent_change_of_axes_for_1_percent_of_volume": {"a": 0.46, "b": 0.32, "c": 0.21}}, "ground_state": {"method": "r²SCAN", "program": "dft", "energy_above_hull_meV_per_atom": 0, "magnetic_order": "none"}, "notes_on_the_results": {"notes": ["If it's really a metal, free electrons largely hide the infrared lines.", "A separate calculation of its harmonic spectrum, by frozen waves, found no imaginary mode at its own wavevectors."]}, "run_times": {"this_property": ["r²SCAN relaxation in a fixed cell, 8 runs (8 atoms, 400 k-points): from 15 s (2 steps) to 19 s (3 steps) on 16 vCPUs, summing to 2.3 min.", "r²SCAN DFPT Γ-point phonons with their ground state, 3 runs (8 atoms, 400 k-points): 5.2 to 12 min each on 16 vCPUs, summing to 25 min.", "Together these used 7.3 vCPU-hours."]}}